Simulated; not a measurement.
{"series": "SiI2OH*, on the clean faces of conductors", "what_changes": "the face", "about": "These values are gathered from the members' own records, and the series may have further members that aren't given here. A pair of members is compared in the methods that have both. The methods disagree on it if two put it in opposite orders, each by more than any stated margin, and it's otherwise too close to tell if one is within that margin. Signs are counted likewise. A percentage is null where the mean size is within the margin. Agreement between methods doesn't show that they're right.", "quantities": [{"quantity": "the energy of H2O(g) + SiH4(g) + 2 HI(g) → SiI2OH* + 3.5 H2(g), in eV", "methods_and_checks": ["Plane-wave PAW DFT. rev-vdW-DF2 made the structures and vibrations, from starts that learned potentials proposed, and r²SCAN+rVV10, optB88-vdW and RPBE are single points on those structures. optB88-vdW is close kin to rev-vdW-DF2, so their agreement shows little, and RPBE has no dispersion, so it binds large fragments too weakly. A star marks what is adsorbed. Each fragment is alone in its cell on a clean face, where a film that grows is crowded and rough. Energies are electronic, with no zero-point energy unless they say so. Against 9 binding energies of H, O and small molecules on Ru, Rh and Ir, derived from measurements, the mean absolute error was 0.33 eV (29% of the mean size) in rev-vdW-DF2, 0.49 (43%) in r²SCAN+rVV10, 0.33 (29%) in optB88-vdW and 0.29 (25%) in RPBE. In rev-vdW-DF2, all of them were too strong. RPBE's error is mostly that of NH₃ and two alkanes, which it binds too weakly or not at all. In rev-vdW-DF2, 7 differences between them of over 0.2 eV (0.61 on average) were 25% off, and 100% had the right sign. So rev-vdW-DF2 missed our pass mark (0.2 eV and 25%, with differences under 50% off and 85% right in sign). Trends between faces are barely tested. No measured case had a halogen, a precursor or a large ligand, or was on Mo or a compound."], "members": [{"member": "CsCl-type RuSi(110)", "rev-vdW-DF2": -4.39, "r²SCAN+rVV10": -4.58, "optB88-vdW": -4.38, "RPBE": -2.83}, {"member": "Mo₃Si(110)", "rev-vdW-DF2": -4.24, "r²SCAN+rVV10": -4.26, "optB88-vdW": -4.29, "RPBE": -2.82}, {"member": "Mo₅Si₃(110)", "note": "In DFT 1 of its 5 starts didn't stay whole, and the lowest of those became SiIOH* + I*, so this minimum may be a high and short-lived one, whose energy is no guide to how strongly the face binds it.", "rev-vdW-DF2": -3.79, "r²SCAN+rVV10": -3.92, "optB88-vdW": -3.89, "RPBE": -2.31}, {"member": "hexagonal MoSi₂(10-11)", "rev-vdW-DF2": -3.62, "r²SCAN+rVV10": -3.77, "optB88-vdW": -3.64, "RPBE": -2.14}, {"member": "tetragonal MoSi₂(110)", "rev-vdW-DF2": -4.86, "r²SCAN+rVV10": -4.85, "optB88-vdW": -4.87, "RPBE": -3.26}, {"member": "tetragonal MoSi₂(112)", "note": "In DFT 2 of its 5 starts didn't stay whole, and the lowest of those became SiI2* + OH*, so this minimum may be a high and short-lived one, whose energy is no guide to how strongly the face binds it.", "rev-vdW-DF2": -3.64, "r²SCAN+rVV10": -3.79, "optB88-vdW": -3.65, "RPBE": -2.3}, {"member": "tetragonal WSi₂(112)", "note": "In DFT 4 of its 5 starts didn't stay whole, and the lowest of those became SiI2* + OH*, so this minimum may be a high and short-lived one, whose energy is no guide to how strongly the face binds it.", "rev-vdW-DF2": -3.69, "r²SCAN+rVV10": -3.9, "optB88-vdW": -3.69, "RPBE": -2.34}], "agreement": {"margin": 0.05, "all methods but RPBE": {"on_each_member's_sign": {"agree": 7, "disagree": 0}, "on_each_pair's_order": {"agree": 17, "disagree": 0, "too_close_to_tell": 4}}, "all methods": {"on_each_member's_sign": {"agree": 7, "disagree": 0}, "on_each_pair's_order": {"agree": 15, "disagree": 0, "too_close_to_tell": 6}}, "r²SCAN+rVV10 against rev-vdW-DF2": {"on_each_member's_sign": {"agree": 7, "disagree": 0}, "on_each_pair's_order": {"agree": 18, "disagree": 0, "too_close_to_tell": 3}, "mean_difference": -0.12, "mean_absolute_difference_as_percent_of_the_mean_size": 3.0, "mean_absolute_difference_in_changes_between_members_as_percent_of_their_mean_size": 17.7}, "optB88-vdW against rev-vdW-DF2": {"on_each_member's_sign": {"agree": 7, "disagree": 0}, "on_each_pair's_order": {"agree": 18, "disagree": 0, "too_close_to_tell": 3}, "mean_difference": -0.0257, "mean_absolute_difference_as_percent_of_the_mean_size": 0.7, "mean_absolute_difference_in_changes_between_members_as_percent_of_their_mean_size": 7.6}, "RPBE against rev-vdW-DF2": {"on_each_member's_sign": {"agree": 7, "disagree": 0}, "on_each_pair's_order": {"agree": 16, "disagree": 0, "too_close_to_tell": 5}, "mean_difference": 1.46, "mean_absolute_difference_as_percent_of_the_mean_size": 36.2, "mean_absolute_difference_in_changes_between_members_as_percent_of_their_mean_size": 21.8}}}]}